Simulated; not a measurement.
{"layers_of": "Cp", "formula": "C5H5", "series": "Only the coverage changes.", "abbreviations": {"Cp": "cyclopentadienyl, C5H5"}, "face": "CoSi(100)", "about": "Part of a network of reactions for the thermal atomic layer deposition of CoSi on itself. The slab was cut from the crystal at rev-vdW-DF2's lattice (a = 4.419 Å), and is 7.5 Å thick, with its lowest 50% of atoms held and Co and Si outermost. In rev-vdW-DF2 it had the lowest surface energy, by only 1 to 3%, of 29 endings of 6 low-index faces that aren't polar, each in its smallest cell, at chemical potentials midway between those of the film's equilibria with its two neighbouring solids. In rev-vdW-DF2's tests of this slab with Cl, CO and an adatom, a finer k-mesh than the energies' moved an energy of adsorption by up to 0.008 eV (0.5%), a wider cell (where the site was the same) by 0.005 eV (0.3%), and more held layers by 0.01 eV (0.7%), where the percentages are of those energies' mean size. The clean slab has no moment in rev-vdW-DF2, but r²SCAN+rVV10 has a magnetic state that is 20 meV an atom lower, which isn't used.", "method": "Plane-wave PAW DFT in our DFT code. rev-vdW-DF2 made the structures and vibrations, from starts that learned potentials proposed, and r²SCAN+rVV10, optB88-vdW and RPBE are single points on those structures. optB88-vdW is close kin to rev-vdW-DF2, so their agreement shows little. RPBE has no dispersion, so it binds large fragments too weakly, to the slab and to each other. A star marks what is adsorbed. Energies are electronic, with no zero-point energy unless they say so. PET-MAD ran with D3 dispersion. The slab is Co48Si48, with its lowest 48 atoms held, in a cell of 1.17 nm² by 25 Å, with a dipole correction. Its k-mesh is 2×2 shifted for structures and 3×3 for energies, which are extrapolated from a Gaussian smearing of 0.2 eV. Each energy had a search for lower electronic states. rev-vdW-DF2's also tested for a magnet, and the other methods have spin only where it found one. Each layer is the lowest that was found with every copy whole and touching the slab, and with no atom of the slab over about 1.8 Å from its site. It has to repeat with the cell, so an order that doesn't fit is missed. Copies may not come within bonding distance, of about 1.25 single bonds, except by metal, Si or B atoms, or as bare P. Nothing here tests a layer against breaking up, or against a compound of the film. The cell holds only a few copies, and some counts can't pack evenly in it. So where the binding jumps, and by how much, depends on the cell as well as on the ligand. ", "known_errors": ["Against 9 binding energies of H, O and small molecules on Ru, Rh and Ir, derived from measurements, the mean absolute error was 0.33 eV (29% of the mean size) in rev-vdW-DF2, 0.49 (43%) in r²SCAN+rVV10, 0.33 (29%) in optB88-vdW and 0.29 (25%) in RPBE. In rev-vdW-DF2, all of them were too strong. RPBE's error is mostly that of NH₃ and two alkanes, which it binds too weakly or not at all. In rev-vdW-DF2, 7 differences between them of over 0.2 eV (0.61 on average) were 25% off, and 100% had the right sign. So rev-vdW-DF2 missed our pass mark (0.2 eV and 25%, with differences under 50% off and 85% right in sign). Trends between faces are barely tested. No measured case had a halogen, a precursor or a large ligand, or was on Mo or a compound.", "Against the 7 densest layers seen in vacuum on Ru and Rh, the mean absolute error was 0.10 of a layer (17% of the mean size) in rev-vdW-DF2, 0.14 (23%) in r²SCAN+rVV10, 0.10 (17%) in optB88-vdW and 0.08 (14%) in RPBE. Ours end where one more molecule binds by under 30 kT, partly at assumed temperatures, and Cl's and Br's were 56% and 31% too dense in rev-vdW-DF2, though slow sticking may limit the measured ones. Against 2 measured falls of binding with coverage on Ru, the mean absolute error was 0.18 eV (41% of the mean size) in rev-vdW-DF2, 0.15 (34%) in r²SCAN+rVV10, 0.18 (40%) in optB88-vdW and 0.07 (16%) in RPBE. So rev-vdW-DF2 met our pass mark (20% in the layers, and 0.2 eV and 50% in the falls). No measured case was of a large ligand, or on Mo or a compound.", "For 42 random fragments and faces, a search twice as long from another seed differed by 0.010 eV a copy on average over 216 counts (4% of their mean change with coverage), and 0.24 at worst, where no atom of the slab had moved by over 0.8 Å. Where one had, it was 0.037 eV a copy on average over 69 counts (11% of their mean change with coverage), and 0.23 at worst.", "In 54 random cases with no spin in the narrower cells, VASP's r²SCAN+rVV10 gave the changes in a copy's mean energy with coverage within 0.011 eV of this program's on average (2.4% of their mean size), and 0.05 eV at worst."], "search": "At each count the learned potential PET-MAD began 64 to 96 relaxations, of ordered and random arrangements and of changes to the lowest. Another learned potential also ranked the lowest, with short anneals. DFT relaxed up to 5 of each count, and a lower one may exist.", "reaction": "5 CH4(g) → (Cp)* + 7.5 H2(g)", "how_to_read": "A further copy's energy is the mean for those added since the row before. Structures have z from the clean slab's highest atom, and leave out H. Distances between copies leave out H.", "clean_face_in_rev-vdW-DF2": {"sides_Å": [[12.5, 0.0], [-3.12, 9.37]], "repeats_of_its_smallest_cell": 6, "work_function_eV": 4.79, "highest_atoms_Å": "Si 7.82 3.70 -2.17; Si 10.94 0.57 -2.17; Si 1.57 3.70 -2.17; Si 4.69 0.57 -2.17; Si 4.69 6.82 -2.17; Si -1.56 6.82 -2.17; Co 5.61 4.66 -2.16; Co 8.74 1.54 -2.16; Co -0.64 4.66 -2.16; Co 2.48 1.54 -2.16; Co 2.48 7.79 -2.16; Co 8.73 7.79 -2.16; Co 4.73 2.49 -0.87; Co 4.74 8.74 -0.87; Co 10.98 2.49 -0.86; Co -1.52 8.74 -0.87; Co 1.61 5.62 -0.87; Co 7.86 5.61 -0.87; Si 6.86 1.55 -0.64; Si 6.86 7.79 -0.64; Si 0.61 1.55 -0.64; Si 0.61 7.80 -0.64; Si 3.73 4.67 -0.64; Si 9.98 4.67 -0.64; Si 6.35 4.07 0.00; Si 9.47 0.95 0.00; Si 0.10 4.08 0.00; Si 3.22 0.95 0.00; Si 3.22 7.20 0.00; Si 9.47 7.20 0.00; Co 8.46 3.07 -0.07; Co 8.46 9.32 -0.07; Co 2.21 3.08 -0.07; Co 2.21 9.33 -0.07; Co 5.34 6.20 -0.07; Co -0.91 6.20 -0.07"}, "layers": [{"copies": 1, "per_nm²": 0.9, "each_further_copy_eV": {"rev-vdW-DF2": 4.79, "r²SCAN+rVV10": 5.42, "optB88-vdW": 4.78, "RPBE": 6.36, "range": "1.58 eV, 30% of their mean size (0.64 eV without RPBE)", "signs": "agree"}, "in_rev-vdW-DF2": {"copies_by_their_bonds": {"C to 1 Co (×2); C to 1 Si": 1}, "bonds_to_the_slab_Å": {"C–Co": "2.13 to 2.21", "C–Si": "2.01"}, "mean_bader_charge_e": -0.57, "work_function_eV": 4.48, "largest_move_of_a_slab_atom_Å": 0.19, "structure_Å": "C 6.46 3.83 2.10; C 7.58 2.84 1.98; C 8.79 3.54 2.20; C 8.46 4.90 2.58; C 7.10 5.06 2.58"}}, {"copies": 2, "per_nm²": 1.7, "each_further_copy_eV": {"rev-vdW-DF2": 4.83, "r²SCAN+rVV10": 5.48, "optB88-vdW": 4.8, "RPBE": 6.49, "range": "1.69 eV, 31% of their mean size (0.68 eV without RPBE)", "signs": "agree"}, "mean_of_all_copies_eV": {"rev-vdW-DF2": 4.81, "r²SCAN+rVV10": 5.45, "optB88-vdW": 4.79, "RPBE": 6.42}, "in_rev-vdW-DF2": {"copies_by_their_bonds": {"C to 1 Co (×2); C to 1 Si": 2}, "bonds_to_the_slab_Å": {"C–Co": "2.13 to 2.19", "C–Si": "2.01"}, "to_the_nearest_other_copy_Å": "3.95", "mean_bader_charge_e": -0.61, "work_function_eV": 4.34, "largest_move_of_a_slab_atom_Å": 0.2, "structure_Å": "C 6.46 3.85 2.09; C 7.55 2.82 1.97; C 8.79 3.47 2.20; C 8.51 4.84 2.59; C 7.16 5.05 2.58; C 0.21 3.85 2.09; C 1.30 2.82 1.97; C 2.53 3.47 2.20; C 2.25 4.84 2.59; C 0.90 5.05 2.58"}}, {"copies": 3, "per_nm²": 2.6, "each_further_copy_eV": {"rev-vdW-DF2": 5.18, "r²SCAN+rVV10": 5.82, "optB88-vdW": 5.13, "RPBE": 6.96, "range": "1.83 eV, 32% of their mean size (0.69 eV without RPBE)", "signs": "agree"}, "mean_of_all_copies_eV": {"rev-vdW-DF2": 4.93, "r²SCAN+rVV10": 5.57, "optB88-vdW": 4.9, "RPBE": 6.6}, "in_rev-vdW-DF2": {"copies_by_their_bonds": {"C to 1 Co (×2); C to 1 Si": 3}, "bonds_to_the_slab_Å": {"C–Co": "2.07 to 2.23", "C–Si": "2.00 to 2.02"}, "to_the_nearest_other_copy_Å": "3.56 to 3.77", "mean_bader_charge_e": -0.66, "work_function_eV": 4.24, "largest_move_of_a_slab_atom_Å": 0.18, "structure_Å": "C 7.94 3.64 1.97; C 6.44 3.68 2.09; C 6.08 2.30 2.49; C 7.18 1.51 2.51; C 8.37 2.30 2.17; C 7.81 7.14 2.64; C 9.19 7.28 2.12; C 9.35 8.76 1.94; C 8.11 9.39 2.22; C 7.19 8.35 2.68; C 0.16 3.89 2.08; C 1.30 2.92 1.99; C 2.49 3.65 2.20; C 2.13 5.02 2.54; C 0.77 5.14 2.53"}}, {"copies": 4, "per_nm²": 3.4, "each_further_copy_eV": {"rev-vdW-DF2": 5.57, "r²SCAN+rVV10": 6.28, "optB88-vdW": 5.53, "RPBE": 7.66, "range": "2.13 eV, 34% of their mean size (0.75 eV without RPBE)", "signs": "agree"}, "mean_of_all_copies_eV": {"rev-vdW-DF2": 5.09, "r²SCAN+rVV10": 5.75, "optB88-vdW": 5.06, "RPBE": 6.87}, "in_rev-vdW-DF2": {"copies_by_their_bonds": {"C to 1 Co (×2); C to 1 Si": 4}, "bonds_to_the_slab_Å": {"C–Co": "2.09 to 2.27", "C–Si": "2.04 to 2.05"}, "to_the_nearest_other_copy_Å": "3.21", "mean_bader_charge_e": -0.62, "work_function_eV": 4.2, "largest_move_of_a_slab_atom_Å": 0.25, "structure_Å": "C 10.61 -0.74 1.83; C 11.84 -0.21 2.33; C 11.52 0.96 3.11; C 10.18 1.21 3.06; C 9.53 0.26 2.14; C 6.42 3.93 2.10; C 7.64 3.07 1.97; C 8.76 3.93 2.12; C 8.28 5.24 2.49; C 6.91 5.23 2.54; C 1.24 8.64 1.83; C 2.46 9.16 2.33; C 2.15 10.34 3.11; C 0.80 10.58 3.06; C 0.16 9.63 2.14; C 0.17 3.93 2.10; C 1.39 3.07 1.97; C 2.51 3.93 2.12; C 2.04 5.24 2.49; C 0.66 5.23 2.54"}}, {"copies": 5, "per_nm²": 4.3, "each_further_copy_eV": {"rev-vdW-DF2": 6.78, "r²SCAN+rVV10": 7.49, "optB88-vdW": 6.59, "RPBE": 8.42, "range": "1.83 eV, 25% of their mean size (0.90 eV without RPBE)", "signs": "agree"}, "mean_of_all_copies_eV": {"rev-vdW-DF2": 5.43, "r²SCAN+rVV10": 6.1, "optB88-vdW": 5.37, "RPBE": 7.18}, "in_rev-vdW-DF2": {"copies_by_their_bonds": {"C to 1 Co (×2); C to 1 Si": 3, "C to 1 Co": 1, "C to 1 Si": 1}, "bonds_to_the_slab_Å": {"C–Co": "2.07 to 2.27", "C–Si": "2.01 to 2.03"}, "to_the_nearest_other_copy_Å": "3.09 to 3.25", "mean_bader_charge_e": -0.55, "work_function_eV": 4.5, "largest_move_of_a_slab_atom_Å": 0.26, "structure_Å": "C -0.93 6.49 2.30; C -1.46 5.27 1.81; C -0.46 4.20 2.09; C 0.53 4.84 2.96; C 0.26 6.18 3.05; C 5.27 8.25 2.41; C 3.90 8.30 2.50; C 3.33 7.03 2.07; C 4.50 6.12 1.91; C 5.67 6.91 2.03; C 8.03 7.99 4.17; C 8.58 7.82 2.92; C 8.68 9.12 2.25; C 8.20 10.07 3.24; C 7.81 9.40 4.38; C 4.20 1.59 3.63; C 3.29 2.64 3.28; C 2.37 2.14 2.35; C 2.74 0.75 2.06; C 3.88 0.46 2.92; C 6.41 3.44 2.11; C 7.46 2.41 1.82; C 8.68 2.89 2.36; C 8.38 4.07 3.15; C 7.05 4.35 3.06"}}, {"copies": 6, "per_nm²": 5.1, "each_further_copy_eV": {"rev-vdW-DF2": 8.29, "r²SCAN+rVV10": 9.31, "optB88-vdW": 7.82, "RPBE": 9.73, "range": "1.91 eV, 22% of their mean size (1.49 eV without RPBE)", "signs": "agree"}, "mean_of_all_copies_eV": {"rev-vdW-DF2": 5.91, "r²SCAN+rVV10": 6.63, "optB88-vdW": 5.77, "RPBE": 7.6}, "in_rev-vdW-DF2": {"copies_by_their_bonds": {"C to 1 Co": 6}, "bonds_to_the_slab_Å": {"C–Co": "2.07"}, "to_the_nearest_other_copy_Å": "2.96 to 2.98", "mean_bader_charge_e": -0.18, "work_function_eV": 4.46, "largest_move_of_a_slab_atom_Å": 0.19, "structure_Å": "C 8.26 2.38 4.11; C 7.61 2.97 3.05; C 8.60 3.48 2.10; C 9.88 3.15 2.70; C 9.67 2.49 3.90; C 8.32 8.63 4.12; C 7.64 9.21 3.07; C 8.61 9.74 2.10; C 9.91 9.41 2.68; C 9.73 8.75 3.88; C 2.01 2.39 4.12; C 1.36 2.97 3.05; C 2.35 3.49 2.10; C 3.63 3.15 2.70; C 3.42 2.50 3.90; C -1.06 5.50 4.11; C -1.73 6.08 3.06; C -0.76 6.61 2.10; C 0.54 6.29 2.69; C 0.35 5.63 3.89; C 2.03 8.64 4.12; C 1.37 9.23 3.06; C 2.36 9.74 2.10; C 3.65 9.39 2.70; C 3.44 8.74 3.90; C 5.19 5.50 4.12; C 4.52 6.08 3.06; C 5.49 6.61 2.10; C 6.79 6.29 2.69; C 6.60 5.63 3.89"}}], "denser_layers": "With 7 copies PET-MAD's relaxations left no such layer: two copies came within bonding distance (29 starts); a copy rose out of contact with the slab (3 starts). DFT didn't try that count. So the last row is where the search ended, and a real layer may saturate before or after it.", "whether_the_methods_agree_on_further_copies": {"margin_eV": 0.05, "on_each_member's_sign": {"agree": 6, "disagree": 0}, "on_each_pair's_order": {"agree": 14, "disagree": 0, "too_close_to_tell": 1}}, "run_times": ["a search for a fragment's layers with the learned potential PET-MAD (176 atoms): 4,741 s on 16 vCPUs (AMD EPYC).", "anneals by molecular dynamics, and relaxations with a learned potential, and not DFT, 6 runs (106 to 156 atoms): 52 to 127 s each on one shared H100.", "relaxations with a learned potential, and not DFT, 6 runs (106 to 156 atoms): 1 to 5 s each on one shared H100.", "rev-vdW-DF2 relaxation of a slab in our DFT code, 27 runs (96 to 156 atoms): 26 to 1,222 s each on 16 vCPUs (AMD EPYC, Intel Xeon).", "rev-vdW-DF2 single point on a slab in our DFT code, with a search for lower electronic states, 8 runs (96 to 156 atoms): 18 to 688 s each on 16 vCPUs (AMD EPYC, Intel Xeon).", "r²SCAN+rVV10 single point on a slab in our DFT code, with a search for lower electronic states, 7 runs (96 to 156 atoms): 151 to 270 s each on 16 vCPUs (AMD EPYC, Intel Xeon).", "optB88-vdW single point on a slab in our DFT code, with a search for lower electronic states, 7 runs (96 to 156 atoms): 39 to 239 s each on 16 vCPUs (AMD EPYC, Intel Xeon).", "RPBE single point on a slab in our DFT code, with a search for lower electronic states, 7 runs (96 to 156 atoms): 36 to 156 s each on 16 vCPUs (AMD EPYC, Intel Xeon)."]}